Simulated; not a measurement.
{"formula": "BaCaGa2", "space_group": "Cmcm", "property": "Bader charges", "method": {"name": "r²SCAN, with Bader's analysis of the density", "program": "our DFT code", "known_error": "In our tests on over 100 crystals, our DFT code's and VASP's mean charges of an element differed by 0.01 e in the median, and by about 0.3 e at most, in perchlorates, where our DFT code's match a calculation with all the electrons."}, "notes": ["A Bader charge is not an oxidation state: in a salt it's usually smaller, and in an alloy it also counts how the atoms share the space.", "Our own script averages the atoms' charges, and gives any maximum of the density on a bond between two like atoms of a non-metal or metalloid to those atoms.", "Electrons between the atoms, as in an electride, count as an atom's unless the density has a maximum there."], "structure": {"cell": {"a": 4.35, "b": 17.031, "c": 7.489}, "sites": [["Ba", "4c", 0, 0.1018, 0.25], ["Ca", "4c", 0, 0.3636, 0.25], ["Ga", "8f", 0, 0.252, 0.5832]], "relaxed_in": "r²SCAN", "starting_structure": "a calculated one from the Alexandria database"}, "values": {"mean_charges_e": {"Ba": 1.05, "Ca": 0.72, "Ga": -0.88}, "mean_basin_volumes_Å3": {"Ba": 39.3, "Ca": 38.9, "Ga": 30.3}}, "ground_state": {"method": "r²SCAN", "program": "our DFT code", "energy_above_hull_meV_per_atom": 31, "magnetic_order": "none"}, "run_times": {"this_property": ["Our DFT code, r²SCAN single point with Bader charges (8 atoms, 360 k-points): 34 s on 4 vCPUs (Intel Xeon)."]}}